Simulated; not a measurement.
{"formula": "Ca3Si2As4", "space_group": "P2_1/c", "property": "large polarons", "method": {"name": "r²SCAN, by Fröhlich's model and Feynman's solution of it, from the band masses, the Born charges and the vibrations at Γ", "program": "dft", "known_error": "In our tests on six simple semiconductors and halides, the electrons' coupling lay within 20% of the value that follows from measurements in five (listed by Devreese, arXiv:cond-mat/0004497) and was half of it in CuCl (whose measured phonon we took from memory), and holes, edges of d or f bands and compounds of Pb, Bi or Po weren't tested."}, "notes": ["Spin–orbit coupling is left out. Where an edge is made of the levels of As, other than s levels, it can change that carrier's mass severalfold, and the other values change with the mass.", "Masses are in electron masses, at the polar phonons' energy from each band edge, and α is the Fröhlich coupling. The model leaves out short-range forces, which can trap a carrier whatever its α.", "Here k is in the reciprocal vectors of the cell that is given.", "The remaining notes are on the crystal's structure and ground state.", "The gap in r²SCAN is typically 20 to 30% too narrow, by our tests."], "caution": "Some of these results are doubtful; see the notes after them.", "structure": {"cell": {"a": 7.284, "b": 17.683, "c": 7.15, "beta": 111.64}, "sites": [["Ca", "4e", 0.2192, 0.1838, 0.0129], ["Ca", "4e", 0.2548, 0.0602, 0.5114], ["Ca", "4e", 0.2612, 0.5594, 0.5027], ["Si", "4e", 0.2121, 0.6295, 0.0297], ["Si", "4e", 0.3153, 0.7402, 0.9202], ["As", "4e", 0.0081, 0.5616, 0.7521], ["As", "4e", 0.0385, 0.687, 0.2228], ["As", "4e", 0.4966, 0.1972, 0.7716], ["As", "4e", 0.4977, 0.5678, 0.2417]], "relaxed_in": "r²SCAN", "starting_structure": "a measured one from the Crystallography Open Database"}, "values": {"electron_frohlich_coupling": null, "electron_polaron_binding_meV": null, "electron_polaron_mass_m_e": null, "hole_frohlich_coupling": 0.777, "hole_polaron_binding_meV": 23, "hole_polaron_mass_m_e": 0.79, "mean_longitudinal_polar_phonon_meV": 30}, "ground_state": {"method": "r²SCAN", "program": "dft", "energy_above_hull_meV_per_atom": 0, "magnetic_order": "none"}, "notes_on_the_results": {"notes": ["ε∞ is 9.24 and ε₀ is 15.1, and 1/ε∞ − 1/ε₀, as a mean over directions, is 0.0422. The longitudinal polar modes that screen most lie between 19 and 48 meV.", "Electrons, at the zone-boundary point k = (0.5, 0, −0.5): the conductivity mass is 0.62, and α uses ⟨√m⟩² = 0.65, over 2 bands. Summed over the polar modes, α is 0.73, and with a mean phonon of 30 meV the length √(ħ/2mω) is 14.0 Å. The polaron is bound by 22.1 meV, and its mass is 0.72. With the band's anisotropy, the coupling is taken to add to the polaron's mass as α = 0.86 would in a round band. By direction and band, the masses run from about 0.25 to 2.1 or more, so one mass stands for them only roughly. None of these numbers for the electrons counts as a value, since in r²SCAN another valley at Γ, or a flat stretch of the band, lies within 0.05 eV of their edge, and the model leaves that out.", "Holes, at Γ: the conductivity mass is 0.68, and α uses ⟨√m⟩² = 0.73. Summed over the polar modes, α is 0.78, and with a mean phonon of 30 meV the length √(ħ/2mω) is 13.2 Å. The polaron is bound by 23.5 meV, and its mass is 0.79. With the band's anisotropy, the coupling is taken to add to the polaron's mass as α = 0.86 would in a round band.", "With so narrow a calculated gap, ε∞ and a light band's mass can be far off, and the polarons' values with them.", "The remaining notes are on the crystal's structure and ground state.", "Learned potentials relaxed some other structures of this formula and put them higher, and DFT didn't calculate them, so one may still be lower."]}, "run_times": {"this_property": ["r²SCAN DFPT Γ-point phonons, permittivity and Born charges with their ground state (36 atoms, 30 k-points, further k-points of its own for the field's response): 15 min on 16 vCPUs (Intel Xeon).", "r²SCAN single point with band energies, 4 runs (36 atoms, 12 k-points): from 16 s (bands at 5 k-points) to 90 s (bands at 105 k-points) on 16 vCPUs (Intel Xeon), summing to 3.5 min.", "Together these used 5.0 vCPU-hours."]}}